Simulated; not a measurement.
{"formula": "RhCu5Au2", "space_group": "I4/mmm", "property": "Bader charges", "method": {"name": "r²SCAN, with Bader's analysis of the density", "program": "our DFT code", "known_error": "In our tests on over 100 crystals, our DFT code's and VASP's mean charges of an element differed by 0.01 e in the median, and by about 0.3 e at most, in perchlorates, where our DFT code's match a calculation with all the electrons."}, "notes": ["Sites are numbered by element in the order of the structure's list, and are given only where an element's atoms differ by 0.05 e or more.", "A Bader charge is not an oxidation state: in a salt it's usually smaller, and in an alloy it also counts how the atoms share the space.", "Our own script averages the atoms' charges, and gives any maximum of the density on a bond between two like atoms of a non-metal or metalloid to those atoms.", "Electrons between the atoms, as in an electride, count as an atom's unless the density has a maximum there.", "The values leave out spin–orbit coupling."], "values": {"mean_charges_e": {"Rh": -0.38, "Cu": 0.2, "Au": -0.31}, "charges_of_unlike_sites_e": {"Cu1": 0.09, "Cu2": 0.23}, "mean_basin_volumes_Å3": {"Rh": 15.9, "Cu": 11.2, "Au": 17.4}}, "structure": {"cell": {"a": 3.934, "c": 13.791}, "sites": [["Rh", "2a", 0, 0, 0], ["Cu", "2b", 0, 0, 0.5], ["Cu", "8g", 0, 0.5, 0.1162], ["Au", "4e", 0, 0, 0.2487]], "relaxed_in": "r²SCAN", "starting_structure": "a calculated one from the Alexandria database"}, "ground_state": {"method": "r²SCAN", "program": "our DFT code", "energy_above_hull_meV_per_atom": 30, "magnetic_order": "none"}, "run_times": {"this_property": ["Our DFT code, r²SCAN single point with Bader charges (8 atoms, 800 k-points): 27 s on 4 vCPUs (AMD EPYC)."]}}